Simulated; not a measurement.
{"formula": "La3Ru2Sn2", "space_group": "Immm", "property": "Mössbauer parameters", "of": {"nucleus": "99Ru"}, "method": {"name": "r²SCAN", "program": "dft", "known_error": "In our tests its isomer shifts missed 11 measured ones by 0.06 mm/s on average, of a range of 1.9."}, "notes": ["The parameters are for atoms at rest. Velocities are for the γ ray of 89.4 keV. The coupling is eQVzz, for the excited level's tabulated quadrupole moment Q of +231 mb (Stone, IAEA, INDC(NDS)-0833, 2021).", "The isomer shift is against Ru metal, from the density at the nucleus by a straight line that is fitted to the measured shifts of 11 sites. Four of those are complex ions, which we calculated in salts of our own choice. We haven't compared this nucleus's calculated couplings with measured ones.", "Spin–orbit coupling is left out, which can move the gradients at and beside Sn. In our tests it moved some heavy elements' by next to nothing, and Bi's in Bi₂Se₃ by over half."], "structure": {"cell": {"a": 4.512, "b": 4.715, "c": 18.314}, "sites": [["La", "2a", 0, 0, 0], ["La", "4j", 0.5, 0, 0.3278], ["Ru", "4i", 0, 0, 0.437], ["Sn", "4j", 0.5, 0, 0.1378]], "relaxed_in": "r²SCAN", "starting_structure": "a calculated one from the Alexandria database"}, "values": {"sites": {"Ru": {"isomer_shift_mm_per_s": -0.05, "quadrupole_coupling_mm_per_s": 1.16, "Vzz_1e21_V_per_m2": 15.0, "asymmetry": 0.41, "Vzz_axis": "along c (towards a neighbouring Ru)"}}}, "ground_state": {"method": "r²SCAN", "program": "dft", "energy_above_hull_meV_per_atom": 91, "magnetic_order": "none"}, "notes_on_the_results": {"notes": ["By Löwdin's projections, Ru's d orbitals hold 7.42 electrons, and dxy + dx²−y² − (dxz + dyz)/2 − dz² is +0.28, with z along the axis of Vzz. These counts move charge from anions to cations, so they compare only between sites with like neighbours, and to about 0.03 electron. A positive imbalance makes Vzz more positive, but uneven p orbitals, which aren't counted, often outweigh it."]}, "run_times": {"this_property": ["r²SCAN single point with electric field gradients, 2 runs (7 atoms): 11 s (1,125 k-points) and 20 s (1,944 k-points) on 16 vCPUs (AMD EPYC).", "r²SCAN single point (7 atoms, 512 k-points): 35 s on 4 vCPUs (Intel Xeon).", "Together these used 11 vCPU-minutes."]}}